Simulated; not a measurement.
{"formula": "Sr3TiNb4O15", "space_group": "Pc", "property": "spin–orbit splittings at the band edges", "method": {"name": "r²SCAN with spin–orbit coupling", "program": "dft", "known_error": "In our tests on 11 semiconductors with no atom heavier than tellurium, r²SCAN's split-off energies were typically 5% under the measured ones (in Carrier and Wei, arXiv:cond-mat/0403409), while its gaps are usually too narrow, and its spin splittings have had only one test against measurement (Sakano et al., arXiv:1205.3005)."}, "notes": ["The bands, and so the gap, were made self-consistent with spin–orbit coupling, with no atom moved.", "Coordinates of k are in the reciprocal axes of the conventional cell.", "The remaining notes are on the crystal's structure and ground state.", "The gap in r²SCAN is typically 20 to 30% too narrow, by our tests."], "structure": {"cell": {"a": 3.905, "b": 12.537, "c": 12.615, "beta": 90.23}, "sites": [["Sr", "2a", 0, 0.0315, 0], ["Sr", "2a", 0.0019, 0.3797, 0.6552], ["Sr", "2a", 0.9956, 0.2488, 0.369], ["Ti", "2a", 0.5103, 0.1769, 0.5719], ["Nb", "2a", 0.4892, 0.3318, 0.15], ["Nb", "2a", 0.4926, 0.0407, 0.276], ["Nb", "2a", 0.4937, 0.465, 0.4369], ["Nb", "2a", 0.5223, 0.2418, 0.8649], ["O", "2a", 0.4902, 0.1115, 0.4403], ["O", "2a", 0.4875, 0.4041, 0.8676], ["O", "2a", 0.4918, 0.0205, 0.6411], ["O", "2a", 0.4906, 0.2472, 0.0307], ["O", "2a", 0.4913, 0.3172, 0.5192], ["O", "2a", 0.4919, 0.1857, 0.2399], ["O", "2a", 0.4924, 0.3826, 0.3141], ["O", "2a", 0.4926, 0.4745, 0.0974], ["O", "2a", 0.4927, 0.0875, 0.8772], ["O", "2a", 0.4934, 0.2534, 0.7164], ["O", "2a", 0.9895, 0.1735, 0.5767], ["O", "2a", 0.9919, 0.0431, 0.3016], ["O", "2a", 0.9918, 0.3296, 0.176], ["O", "2a", 0.9921, 0.4504, 0.4597], ["O", "2a", 0.9971, 0.2425, 0.876]], "relaxed_in": "r²SCAN", "starting_structure": "a calculated one from the Alexandria database"}, "values": {"r²SCAN_gap_without_the_coupling_eV": 2.68, "r²SCAN_gap_with_the_coupling_eV": 2.68, "valence_top_at": "zone-boundary point k = (0.5, 0.5, 0)", "conduction_bottom_at": "Γ", "valence_spin_splitting_meV": 0, "valence_spin_splitting_coefficient_α_eV_Å": "under 0.05", "conduction_spin_splitting_meV": 0, "conduction_spin_splitting_coefficient_α_eV_Å": "under 0.05"}, "ground_state": {"method": "r²SCAN", "program": "dft", "energy_above_hull_meV_per_atom": 39, "magnetic_order": "none"}, "notes_on_the_results": {"notes": ["Without the coupling, neither edge is a threefold level that lies clear of the other bands, so no split-off energy is given.", "Spins at the valence edge: the band's two branches lie within 1 meV of each other. Near the zone-boundary point k = (0.5, 0.5, 0) they have no splitting that is linear in k, or one with a coefficient under 0.05 eV Å.", "Spins at the conduction edge: the band's two branches lie within 1 meV of each other. Near Γ they have no splitting that is linear in k, or one with a coefficient under 0.05 eV Å. The fit gives about 0.035, which is too small to be resolved here."]}, "run_times": {"this_property": ["r²SCAN+SOC single point with band energies (46 atoms, 20 k-points, with a search for the band edges over many further k-points): 8.0 min on 16 vCPUs (Intel Xeon)."]}}